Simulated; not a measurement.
{"series": "dissociative adsorption, as the face changes (reaction: SiH₂Cl₂(g) → SiH₂Cl* + Cl*; crystal: AlN; cover of the other sites: none)", "what_changes": "the face", "about": "These values are gathered from the members' own records, and the series may have further members that aren't given here. A pair of members is compared in the methods that have both. The methods disagree on it if two put it in opposite orders, each by more than any stated margin, and it's otherwise too close to tell if one is within that margin. Signs are counted likewise. A percentage is null where the mean size is within the margin. Agreement between methods doesn't show that they're right.", "quantities": [{"quantity": "the reaction energy, in eV", "methods_and_checks": ["Plane-wave PAW DFT on slabs in VASP 6.6.1, with no zero-point terms. A learned potential proposed the structures, r²SCAN+rVV10 converged them, and any other method is a single point on those. This sort of step missed our check against measurements. Against 3 measured activation energies of hydrides' and HCl's sticking on Si(001) and Ge(001), with zero-point terms added and the lowest of our mechanisms for each, r²SCAN+rVV10 was off by 0.33 eV on average (98% of their mean size), and too low in each. On the same structures the error was 0.26 eV (77%) in HSE06-D3(BJ), 0.21 eV (62%) in rev-vdW-DF2, 0.19 eV (57%) in RPBE. An apparent activation energy of sticking is only a rough measure of the saddle's energy from the gas. These checks, and any counts of repeated searches, are from calculations in our DFT code, another code. On our DFT code's structures for 81 cases, VASP's barriers and energies differed from that code's by a mean 0.016 eV in r²SCAN+rVV10 (1.4% of their mean size), by 0.009 eV or less in HSE06-D3(BJ) and RPBE (under 1%), and by 0.031 eV in rev-vdW-DF2 (3%). In the 38 quickest of 64 cases that were repeated whole, r²SCAN+rVV10's values differed by a median 0.013 eV (1%). But three of those searches ended with another path or site, and had values up to fourfold, or 1.5 eV, apart. RPBE has no dispersion term, so can put a state that dispersion binds, as it does a large adsorbed molecule, far too high. The methods' agreement is therefore also counted without it."], "members": [{"member": "(0001)-2×2 with metal adatoms, at an adatom and the nearest rest atom (bare Al and bare Al)", "note": "Its own record lists a doubt. In its lowest product a bond of the surface's own has opened. Its reaction energy is for the product in which SiH₂Cl goes to the Al adatom and Cl to the Al rest atom, and its other values are for a path on which SiH₂Cl goes to the Al rest atom and Cl to the Al adatom.", "r²SCAN+rVV10": -2.54, "HSE06-D3(BJ)": -2.87, "rev-vdW-DF2": -2.5, "RPBE": -1.24}, {"member": "(10-10), at two bonded surface atoms (bare Al and bare N)", "note": "Its own record lists a doubt. In its adsorbed state a bond of the gas is already over 20% longer.", "r²SCAN+rVV10": -3.59, "HSE06-D3(BJ)": -3.81, "rev-vdW-DF2": -3.34, "RPBE": -2.34}, {"member": "(11-20), at two bonded surface atoms (bare Al and bare N)", "r²SCAN+rVV10": -3.03, "HSE06-D3(BJ)": -3.25, "rev-vdW-DF2": -2.78, "RPBE": -1.66}], "agreement": {"margin": 0.03, "all methods but RPBE": {"on_each_member's_sign": {"agree": 3, "disagree": 0}, "on_each_pair's_order": {"agree": 3, "disagree": 0}}, "all methods": {"on_each_member's_sign": {"agree": 3, "disagree": 0}, "on_each_pair's_order": {"agree": 3, "disagree": 0}}, "HSE06-D3(BJ) against r²SCAN+rVV10": {"on_each_member's_sign": {"agree": 3, "disagree": 0}, "on_each_pair's_order": {"agree": 3, "disagree": 0}, "mean_difference": -0.257, "mean_absolute_difference_as_percent_of_the_mean_size": 8.4, "mean_absolute_difference_in_changes_between_members_as_percent_of_their_mean_size": 10.5}, "rev-vdW-DF2 against r²SCAN+rVV10": {"on_each_member's_sign": {"agree": 3, "disagree": 0}, "on_each_pair's_order": {"agree": 3, "disagree": 0}, "mean_difference": 0.18, "mean_absolute_difference_as_percent_of_the_mean_size": 5.9, "mean_absolute_difference_in_changes_between_members_as_percent_of_their_mean_size": 20.0}, "RPBE against r²SCAN+rVV10": {"on_each_member's_sign": {"agree": 3, "disagree": 0}, "on_each_pair's_order": {"agree": 3, "disagree": 0}, "mean_difference": 1.31, "mean_absolute_difference_as_percent_of_the_mean_size": 42.8, "mean_absolute_difference_in_changes_between_members_as_percent_of_their_mean_size": 11.4}}}, {"quantity": "the adsorption energy, in eV", "methods_and_checks": ["Plane-wave PAW DFT on slabs in VASP 6.6.1, with no zero-point terms. A learned potential proposed the structures, r²SCAN+rVV10 converged them, and any other method is a single point on those. This sort of step missed our check against measurements. Against 3 measured activation energies of hydrides' and HCl's sticking on Si(001) and Ge(001), with zero-point terms added and the lowest of our mechanisms for each, r²SCAN+rVV10 was off by 0.33 eV on average (98% of their mean size), and too low in each. On the same structures the error was 0.26 eV (77%) in HSE06-D3(BJ), 0.21 eV (62%) in rev-vdW-DF2, 0.19 eV (57%) in RPBE. An apparent activation energy of sticking is only a rough measure of the saddle's energy from the gas. These checks, and any counts of repeated searches, are from calculations in our DFT code, another code. On our DFT code's structures for 81 cases, VASP's barriers and energies differed from that code's by a mean 0.016 eV in r²SCAN+rVV10 (1.4% of their mean size), by 0.009 eV or less in HSE06-D3(BJ) and RPBE (under 1%), and by 0.031 eV in rev-vdW-DF2 (3%). In the 38 quickest of 64 cases that were repeated whole, r²SCAN+rVV10's values differed by a median 0.013 eV (1%). But three of those searches ended with another path or site, and had values up to fourfold, or 1.5 eV, apart. RPBE has no dispersion term, so can put a state that dispersion binds, as it does a large adsorbed molecule, far too high. The methods' agreement is therefore also counted without it."], "members": [{"member": "(10-10), at two bonded surface atoms (bare Al and bare N)", "note": "Its own record lists a doubt. In its adsorbed state a bond of the gas is already over 20% longer.", "r²SCAN+rVV10": -4.0, "HSE06-D3(BJ)": -4.26, "rev-vdW-DF2": -3.75, "RPBE": -2.67}, {"member": "(11-20), at two bonded surface atoms (bare Al and bare N)", "r²SCAN+rVV10": -2.63, "HSE06-D3(BJ)": -2.85, "rev-vdW-DF2": -2.41, "RPBE": -1.32}], "agreement": {"margin": 0.03, "all methods but RPBE": {"on_each_member's_sign": {"agree": 2, "disagree": 0}, "on_each_pair's_order": {"agree": 1, "disagree": 0}}, "all methods": {"on_each_member's_sign": {"agree": 2, "disagree": 0}, "on_each_pair's_order": {"agree": 1, "disagree": 0}}, "HSE06-D3(BJ) against r²SCAN+rVV10": {"on_each_member's_sign": {"agree": 2, "disagree": 0}, "on_each_pair's_order": {"agree": 1, "disagree": 0}, "mean_difference": -0.24, "mean_absolute_difference_as_percent_of_the_mean_size": 7.2, "mean_absolute_difference_in_changes_between_members_as_percent_of_their_mean_size": 2.9}, "rev-vdW-DF2 against r²SCAN+rVV10": {"on_each_member's_sign": {"agree": 2, "disagree": 0}, "on_each_pair's_order": {"agree": 1, "disagree": 0}, "mean_difference": 0.235, "mean_absolute_difference_as_percent_of_the_mean_size": 7.1, "mean_absolute_difference_in_changes_between_members_as_percent_of_their_mean_size": 2.2}, "RPBE against r²SCAN+rVV10": {"on_each_member's_sign": {"agree": 2, "disagree": 0}, "on_each_pair's_order": {"agree": 1, "disagree": 0}, "mean_difference": 1.32, "mean_absolute_difference_as_percent_of_the_mean_size": 39.8, "mean_absolute_difference_in_changes_between_members_as_percent_of_their_mean_size": 1.5}}}]}